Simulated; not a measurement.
{"formula": "Y2NiAlO6", "space_group": "P2_1/c", "property": "magnetic ordering temperature, exchange couplings and magnons", "method": {"name": "r²SCAN+U (U = 2.4 eV on Ni) fit to collinear orders' energies, with a classical Monte Carlo", "program": "The DFT code and UppASD 6.0.2", "known_error": "On oxides and fluorides with a U it was mostly too low, and came within a quarter of the measured ordering temperature for 7 of 9 in our first test but only 1 of 11 in a second, where it gave 0.1 to 2 times the measured one, and it was far too high for a ferromagnetic iodide."}, "notes": ["These values belong to the calculated collinear order, which may well not be the real one, and another order would have others.", "The couplings are from the energies of collinear orders, with the relaxed crystal held. 18 runs were made, in cells of up to 40 atoms. The k-meshes have 48 to 96 points.", "The model leaves out anisotropy, which can hold a collinear order against a small gain.", "The Curie–Weiss temperature is much rougher than an ordering temperature, and can have the wrong sign where couplings compete.", "A coupling's neighbours are the number of such pairs that an atom of its first site has, on average.", "With the same couplings, quantum spins S would have mean-field and Curie–Weiss temperatures (S + 1)/S times as large as these classical ones.", "With a U the couplings and magnons may still be too strong. Classical spins order too low, which can hide that in the temperature.", "The remaining notes are on the crystal's structure and ground state.", "In our tests on oxides, the gap in r²SCAN with a U missed measured ones by 0.5 eV on average, and was about as often too wide as too narrow.", "r²SCAN+U can choose the wrong magnetic order, or give one to a crystal that really has none."], "caution": "The crystal's structure or ground state is in some doubt; see the notes after the results.", "structure": {"cell": {"a": 5.183, "b": 5.545, "c": 8.946, "beta": 125.41}, "sites": [["Y", "4e", 0.2316, 0.0727, 0.7492], ["Ni", "2a", 0, 0, 0], ["Al", "2d", 0.5, 0, 0.5], ["O", "4e", 0.1615, 0.1825, 0.452], ["O", "4e", 0.2569, 0.6974, 0.4528], ["O", "4e", 0.3445, 0.0248, 0.2491]], "relaxed_in": "r²SCAN+U (U = 2.4 eV on Ni)", "starting_structure": "a calculated one from the Alexandria database"}, "values": {"curie_temperature_K": null, "mean_field_temperature_K": null, "curie_weiss_temperature_K": 5.5, "model_keeps_the_order": false, "magnon_bandwidth_meV": null, "mean_spins_with_what_they_induce_μB": {"Ni": 1.0}, "chief_couplings": [{"pair": "Ni–Ni", "distance_Å": 5.18, "neighbours": 2, "J_meV": -0.36}, {"pair": "Ni–Ni", "distance_Å": 5.26, "neighbours": 4, "J_meV": 0.45}, {"pair": "Ni–Ni", "distance_Å": 5.26, "neighbours": 4, "J_meV": 0.25}, {"pair": "Ni–Ni", "distance_Å": 5.54, "neighbours": 2, "J_meV": -0.31}, {"pair": "Ni–Ni", "distance_Å": 7.29, "neighbours": 2, "J_meV": -0.06}, {"pair": "Ni–Ni", "distance_Å": 7.59, "neighbours": 2, "J_meV": 0.03}]}, "ground_state": {"method": "r²SCAN+U", "program": "dft", "energy_above_hull_meV_per_atom": 32, "magnetic_order": "ferromagnetic", "kind_of_order_is_decided_in_this_method": false}, "notes_on_the_results": {"notes": ["They are fitted to E = −Σ J e·e over pairs of unit vectors, so a positive J favours parallel spins. There are 7 couplings, out to 8.9 Å, which take in those of longer bonds. Of the couplings, 1 is too small to tell from none, and taken as none. The fit has no separate term for 2 bonds within that reach, the shortest at 7.59 Å, so their couplings are either missing or taken in by others. The fit misses the energies by 0.01 meV per spin, where those energies span 2.9 meV per spin. One of the orders lies 0.06 meV per spin below the calculated order.", "All of one atom's couplings add up to: Ni +1.41 meV.", "Cooled in UppASD, the model ends in a spiral with a period of about 7.2 Å, 0.10 meV per spin below this order. That gain is 12.9% of the cooled state's energy. In that state the Ni–Ni pairs at 5.18 Å that are parallel in this order have a mean cosine of −1.00, and the Ni–Ni pairs at 5.26 Å that are parallel in this order have a mean cosine of 0.00.", "In a classical Monte Carlo (UppASD) the cooled state orders at 3.0 K, against 6.3 K in mean field. Since that state isn't the collinear order that was calculated, neither of its temperatures is given as a value.", "The remaining notes are on the crystal's structure and ground state.", "The magnetic order is undecided, since the lowest states are too close to rank with confidence.", "The gap depends on the order: in r²SCAN+U and on the same k-points, another state, with opposed spins and no net moment, has a gap that is 0.19 eV wider."]}, "run_times": {"this_property": ["r²SCAN+U single point, 18 runs (spin-polarised): from 12 s to 36 s (both of those: 40 atoms, 48 k-points) on 16 vCPUs (AMD EPYC), summing to 7.4 min.", "UppASD, classical Heisenberg Monte Carlo temperature scan with the model's ground state (2 spins and 16 couplings per cell, supercells of some thousands of spins): 39 s on 16 vCPUs (AMD EPYC).", "Together these used 2.2 vCPU-hours."]}}